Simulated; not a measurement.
{"material": "amorphous Mg₀.₇Al₀.₃O₁.₁₅ on Ge", "family": "amorphous insulators on silicon, germanium and other cubic channels", "design": {"channel": "Ge", "host": "Mg", "guest": "Al", "share": 0.3, "nitrogen": 0}, "what": "one cell of amorphous Mg₀.₇Al₀.₃O₁.₁₅", "formula": "Al18Mg42O69", "method": "Quenched from the melt with the learned potential PET-MAD, which also gave the vibrations, and relaxed with its cell in r²SCAN (our DFT code). The gap with vibrations is from one snapshot, so its difference from the gap at rest is noisy. A gap is at Γ. It passes over one filled level for every 20 anions, and up to as many empty ones that are spread over fewer than ten atoms. The optical permittivity is from r²SCAN in VASP.", "check_against_measurements": {"summary": "This method failed its check, against internal photoemission from one group on 12 channels and photoemission from seven groups on silicon. Between channels, a change in the insulator's conduction edge over the channel's valence edge was 0.68 eV off (root mean square), where 0.5 was allowed and predicting no change gives 0.70. A change of insulator was 0.69 eV off for electrons, against 0.64, and 0.87 for holes, against 0.92. Without silica, both were about twice as far off as predicting no change. Against internal photoemission, the conduction edges of insulators other than silica lay 0.5 eV too low on silicon, on average, and 0.5 eV too high on germanium. Barriers for holes were 0.7 eV too high on average, and Al₂O₃'s and HfO₂'s on silicon 0.9 to 2.3 eV too high. Nine of the alloy channels weren't compared, SiGe among them. The channel's gap, which the barrier for electrons subtracts, is unchecked, as are the density, the permittivity and the bonds.", "properties": {}}, "caveats": ["By our own rule, a cell is partly crystallised if its cations' strongest Bragg peak is over half a perfect crystal's. Glassy ones have 0.15 to 0.4 of it, and some lie between.", "The hybrid's gaps of these glasses can miss those of real films by about 2 eV either way. Silica's is 9.9 eV against a measured 8.9 (Afanas'ev and Stesmans, 2000)."], "quench_ps": 14.4, "partly_crystallised": false, "density_g_cm3": 2.867, "optical_permittivity_zz": 2.749, "gap_ev": {"r2scan": 3.371, "hse06": 4.389, "dielectric_dependent_pbe0": 6.202, "dielectric_dependent_pbe0_with_vibrations": 6.091}, "cations": {"Al": {"anions_around": 4.167, "median_bond_angstrom": 1.775}, "Mg": {"anions_around": 4.762, "median_bond_angstrom": 2.037}}, "largest_force_left_ev_angstrom": 0.037, "structure_from_learned_potential": {"lattice_angstrom": [[11.507, 0.0, 0.0], [0.0, 11.507, 0.0], [0.0, 0.0, 11.507]], "sites_fractional": [["Mg", 0.9074, 0.4687, 0.7418], ["Mg", 0.01, 0.6498, 0.0829], ["Mg", 0.1017, 0.3273, 0.4977], ["O", 0.8063, 0.9326, 0.8576], ["O", 0.4259, 0.9061, 0.2515], ["Mg", 0.6576, 0.9985, 0.8177], ["Al", 0.8509, 0.3945, 0.5198], ["O", 0.0575, 0.4795, 0.814], ["Mg", 0.6336, 0.3619, 0.1907], ["Mg", 0.0977, 0.8299, 0.5024], ["O", 0.2421, 0.3601, 0.1946], ["Mg", 0.3315, 0.7988, 0.1341], ["O", 0.1882, 0.8882, 0.1421], ["O", 0.0668, 0.6316, 0.2566], ["Mg", 0.4339, 0.1738, 0.8794], ["O", 0.8878, 0.4687, 0.3855], ["Al", 0.0651, 0.6315, 0.8136], ["O", 0.9316, 0.51, 0.0472], ["O", 0.5875, 0.6401, 0.7006], ["O", 0.5658, 0.4303, 0.6], ["O", 0.3696, 0.2721, 0.0013], ["O", 0.5591, 0.207, 0.1479], ["Mg", 0.2025, 0.3988, 0.8308], ["Al", 0.907, 0.7273, 0.6225], ["Mg", 0.9996, 0.3805, 0.9606], ["O", 0.1506, 0.9354, 0.8257], ["O", 0.9908, 0.6727, 0.5026], ["Mg", 0.755, 0.798, 0.9359], ["O", 0.6625, 0.0117, 0.1759], ["Mg", 0.5965, 0.8538, 0.2211], ["O", 0.3137, 0.6307, 0.1505], ["O", 0.9629, 0.3348, 0.6009], ["Mg", 0.2094, 0.5195, 0.2354], ["O", 0.7588, 0.1844, 0.7616], ["O", 0.1846, 0.6799, 0.7274], ["O", 0.7323, 0.8423, 0.3433], ["Mg", 0.2003, 0.2243, 0.2878], ["O", 0.7055, 0.6121, 0.9701], ["O", 0.0168, 0.0517, 0.9731], ["O", 0.1742, 0.0546, 0.3529], ["O", 0.3194, 0.3723, 0.7152], ["O", 0.1692, 0.9792, 0.5908], ["Al", 0.3386, 0.2387, 0.6496], ["Mg", 0.0657, 0.8192, 0.2409], ["O", 0.9499, 0.2665, 0.099], ["O", 0.9996, 0.8914, 0.3768], ["Mg", 0.8578, 0.9057, 0.4682], ["Mg", 0.8854, 0.1778, 0.6361], ["Mg", 0.5029, 0.393, 0.9724], ["Mg", 0.2698, 0.0255, 0.2115], ["Al", 0.3033, 0.7137, 0.6378], ["Al", 0.2248, 0.311, 0.0441], ["Mg", 0.5737, 0.645, 0.8662], ["O", 0.3116, 0.131, 0.7625], ["O", 0.3576, 0.7755, 0.9674], ["Mg", 0.3212, 0.5928, 0.9845], ["O", 0.45, 0.5329, 0.8841], ["Mg", 0.8815, 0.0757, 0.8713], ["O", 0.681, 0.3689, 0.0239], ["O", 0.2572, 0.7593, 0.4935], ["Al", 0.6602, 0.5536, 0.6064], ["O", 0.5388, 0.8337, 0.504], ["O", 0.3702, 0.5444, 0.347], ["Mg", 0.5299, 0.0477, 0.547], ["Al", 0.7865, 0.4814, 0.0116], ["O", 0.4834, 0.2136, 0.5974], ["O", 0.9986, 0.0972, 0.7371], ["O", 0.5686, 0.2849, 0.846], ["Al", 0.6679, 0.7687, 0.4602], ["Al", 0.7203, 0.2759, 0.8981], ["O", 0.8327, 0.3887, 0.8758], ["Al", 0.0292, 0.1325, 0.0992], ["Mg", 0.564, 0.2916, 0.4664], ["O", 0.7799, 0.2569, 0.2822], ["O", 0.5337, 0.9869, 0.704], ["O", 0.7139, 0.7969, 0.1038], ["O", 0.862, 0.081, 0.4723], ["Mg", 0.4409, 0.4915, 0.7146], ["Mg", 0.3912, 0.8597, 0.4211], ["O", 0.7424, 0.1451, 0.9872], ["Mg", 0.7219, 0.5186, 0.3423], ["O", 0.2158, 0.4615, 0.9903], ["Mg", 0.5526, 0.8121, 0.6818], ["Al", 0.2368, 0.072, 0.4869], ["O", 0.1765, 0.1568, 0.1264], ["Mg", 0.6217, 0.2732, 0.6847], ["Mg", 0.2342, 0.7925, 0.8523], ["Mg", 0.4917, 0.5214, 0.459], ["O", 0.5223, 0.0381, 0.9474], ["Mg", 0.1392, 0.1136, 0.8575], ["O", 0.7375, 0.5263, 0.1778], ["Al", 0.6745, 0.6523, 0.1195], ["Al", 0.0121, 0.5726, 0.3913], ["O", 0.5875, 0.4124, 0.3543], ["Al", 0.4396, 0.5679, 0.2127], ["O", 0.6109, 0.1248, 0.4149], ["Al", 0.7563, 0.1726, 0.4086], ["O", 0.2347, 0.2195, 0.5344], ["O", 0.3662, 0.1613, 0.2787], ["O", 0.7739, 0.7836, 0.5694], ["O", 0.9786, 0.8634, 0.6272], ["Mg", 0.2601, 0.5846, 0.4634], ["Mg", 0.462, 0.884, 0.8977], ["O", 0.3745, 0.5879, 0.5884], ["Mg", 0.9334, 0.3361, 0.2583], ["O", 0.3717, 0.8178, 0.7266], ["O", 0.9549, 0.8087, 0.1125], ["O", 0.0998, 0.7117, 0.941], ["O", 0.7444, 0.2819, 0.5219], ["O", 0.1334, 0.4836, 0.4251], ["Mg", 0.003, 0.07, 0.3545], ["O", 0.6025, 0.8118, 0.8555], ["O", 0.0417, 0.2504, 0.3565], ["O", 0.8006, 0.5032, 0.6134], ["Al", 0.063, 0.9643, 0.7011], ["O", 0.6448, 0.6147, 0.4611], ["O", 0.9306, 0.0545, 0.1971], ["Al", 0.6114, 0.0952, 0.0577], ["Mg", 0.5182, 0.088, 0.2743], ["Mg", 0.407, 0.2885, 0.1732], ["O", 0.5477, 0.6772, 0.2036], ["O", 0.9254, 0.6526, 0.7525], ["Mg", 0.0656, 0.8864, 0.002], ["Mg", 0.3391, 0.98, 0.6808], ["O", 0.4829, 0.444, 0.1379], ["Mg", 0.8092, 0.1634, 0.145], ["Mg", 0.8277, 0.8996, 0.1879], ["O", 0.1312, 0.2693, 0.922], ["O", 0.3722, 0.0064, 0.5073]]}, "structure_after_r2scan": {"lattice_angstrom": [[11.392, 0.022, 0.231], [0.022, 11.482, 0.151], [0.231, 0.151, 11.567]], "sites_fractional": [["Mg", 0.9186, 0.4633, 0.735], ["Mg", 0.0102, 0.6481, 0.0811], ["Mg", 0.1014, 0.3247, 0.501], ["O", 0.8069, 0.9358, 0.8548], ["O", 0.432, 0.9091, 0.2515], ["Mg", 0.6662, 0.014, 0.8052], ["Al", 0.8464, 0.3932, 0.5253], ["O", 0.0712, 0.4752, 0.8038], ["Mg", 0.6342, 0.371, 0.1858], ["Mg", 0.0998, 0.8323, 0.5045], ["O", 0.2452, 0.3561, 0.2031], ["Mg", 0.3419, 0.799, 0.1296], ["O", 0.1975, 0.8899, 0.1465], ["O", 0.0594, 0.6254, 0.2557], ["Mg", 0.4322, 0.1843, 0.8794], ["O", 0.8856, 0.4671, 0.3895], ["Al", 0.0693, 0.6272, 0.8108], ["O", 0.922, 0.5277, 0.0189], ["O", 0.5749, 0.6319, 0.7071], ["O", 0.5628, 0.4302, 0.5968], ["O", 0.3679, 0.2791, 0.0041], ["O", 0.5673, 0.2094, 0.1485], ["Mg", 0.2142, 0.3946, 0.8426], ["Al", 0.9052, 0.7243, 0.6264], ["Mg", 0.0123, 0.3912, 0.9667], ["O", 0.1438, 0.9275, 0.8326], ["O", 0.9905, 0.67, 0.5056], ["Mg", 0.7492, 0.7958, 0.9251], ["O", 0.6682, 0.0103, 0.1691], ["Mg", 0.6015, 0.8528, 0.2151], ["O", 0.3056, 0.6305, 0.1479], ["O", 0.9592, 0.3328, 0.6039], ["Mg", 0.2055, 0.5134, 0.2409], ["O", 0.7498, 0.1787, 0.7598], ["O", 0.1766, 0.692, 0.7151], ["O", 0.7373, 0.8394, 0.3393], ["Mg", 0.2034, 0.2193, 0.2952], ["O", 0.6865, 0.6106, 0.9641], ["O", 0.0195, 0.0552, 0.9787], ["O", 0.1777, 0.0513, 0.3624], ["O", 0.3272, 0.3644, 0.7219], ["O", 0.1709, 0.9747, 0.5992], ["Al", 0.3395, 0.2346, 0.6525], ["Mg", 0.0704, 0.8127, 0.242], ["O", 0.9565, 0.2758, 0.105], ["O", 0.0039, 0.8882, 0.3769], ["Mg", 0.8593, 0.9027, 0.4689], ["Mg", 0.8849, 0.1717, 0.6389], ["Mg", 0.4979, 0.4021, 0.9711], ["Mg", 0.2765, 0.0225, 0.2187], ["Al", 0.3029, 0.7156, 0.6282], ["Al", 0.2188, 0.3026, 0.0565], ["Mg", 0.5433, 0.6536, 0.8737], ["O", 0.3121, 0.1246, 0.7669], ["O", 0.3635, 0.7912, 0.9615], ["Mg", 0.2807, 0.5929, 0.9886], ["O", 0.4171, 0.5353, 0.8858], ["Mg", 0.8844, 0.0751, 0.8812], ["O", 0.6783, 0.3733, 0.017], ["O", 0.2602, 0.7623, 0.4849], ["Al", 0.6554, 0.5536, 0.6085], ["O", 0.5419, 0.8364, 0.5048], ["O", 0.3681, 0.5462, 0.3448], ["Mg", 0.5334, 0.0446, 0.5483], ["Al", 0.782, 0.4849, 0.9868], ["O", 0.4857, 0.2096, 0.5991], ["O", 0.9987, 0.0944, 0.7402], ["O", 0.568, 0.2971, 0.843], ["Al", 0.6701, 0.7672, 0.4585], ["Al", 0.7188, 0.2793, 0.8934], ["O", 0.8332, 0.3871, 0.8648], ["Al", 0.0301, 0.1374, 0.1006], ["Mg", 0.5632, 0.2892, 0.4642], ["O", 0.7827, 0.2585, 0.2873], ["O", 0.5324, 0.9846, 0.7075], ["O", 0.7236, 0.7923, 0.0979], ["O", 0.8618, 0.0773, 0.4777], ["Mg", 0.4373, 0.4947, 0.7146], ["Mg", 0.3966, 0.8641, 0.4202], ["O", 0.7524, 0.1533, 0.9873], ["Mg", 0.7212, 0.5151, 0.3419], ["O", 0.1824, 0.4529, 0.0102], ["Mg", 0.5561, 0.8093, 0.6815], ["Al", 0.238, 0.0707, 0.4934], ["O", 0.1765, 0.156, 0.135], ["Mg", 0.62, 0.2784, 0.681], ["Mg", 0.2428, 0.7893, 0.8444], ["Mg", 0.4891, 0.521, 0.4564], ["O", 0.5303, 0.0513, 0.9442], ["Mg", 0.1393, 0.1133, 0.8521], ["O", 0.7345, 0.5274, 0.1784], ["Al", 0.6725, 0.6502, 0.1139], ["Al", 0.0081, 0.5712, 0.3949], ["O", 0.5836, 0.4118, 0.3521], ["Al", 0.434, 0.5701, 0.207], ["O", 0.6141, 0.122, 0.4139], ["Al", 0.7595, 0.1715, 0.413], ["O", 0.2358, 0.2178, 0.5407], ["O", 0.3701, 0.1582, 0.2796], ["O", 0.7701, 0.7786, 0.5712], ["O", 0.9736, 0.8629, 0.6281], ["Mg", 0.2553, 0.5863, 0.4624], ["Mg", 0.4693, 0.9032, 0.8888], ["O", 0.3687, 0.5849, 0.5842], ["Mg", 0.9374, 0.3331, 0.2663], ["O", 0.3728, 0.8128, 0.7163], ["O", 0.9686, 0.8106, 0.1105], ["O", 0.1253, 0.6878, 0.9403], ["O", 0.7413, 0.2797, 0.5243], ["O", 0.1313, 0.482, 0.4249], ["Mg", 0.0055, 0.0666, 0.3554], ["O", 0.6009, 0.8115, 0.8497], ["O", 0.0422, 0.2465, 0.365], ["O", 0.7974, 0.5023, 0.6182], ["Al", 0.0578, 0.9566, 0.7081], ["O", 0.6441, 0.6143, 0.4612], ["O", 0.9299, 0.0582, 0.2008], ["Al", 0.6173, 0.0993, 0.0549], ["Mg", 0.5249, 0.087, 0.275], ["Mg", 0.4101, 0.2895, 0.1747], ["O", 0.5387, 0.6836, 0.191], ["O", 0.9264, 0.6498, 0.7573], ["Mg", 0.0826, 0.8957, 0.0082], ["Mg", 0.3409, 0.9772, 0.6801], ["O", 0.4822, 0.4471, 0.136], ["Mg", 0.8065, 0.1688, 0.1495], ["Mg", 0.8333, 0.8985, 0.1805], ["O", 0.1369, 0.2619, 0.9268], ["O", 0.3758, 0.0076, 0.5089]]}, "run_times": ["r²SCAN and HSE06 on the channel's crystal in our DFT code (8 atoms): 44 s on 16 vCPUs (Intel Xeon).", "melt, quench and vibrations of the glass with PET-MAD, 6 runs (129 atoms): 3,215 to 3,412 s each on 4 vCPUs (AMD EPYC).", "r²SCAN relaxation of the glass in our DFT code, 6 runs (129 atoms): 93 to 545 s each on 16 vCPUs (AMD EPYC, Intel Xeon).", "levels of the glass in our DFT code, once with HSE06 and twice with dielectric-dependent PBE0, 6 runs (129 atoms): 276 to 616 s each on 16 vCPUs (AMD EPYC, Intel Xeon).", "melt and quench of the insulator on the channel with PET-MAD, 10 runs (261 atoms): 634 to 2,648 s each on 16 vCPUs (AMD EPYC, Intel Xeon).", "r²SCAN relaxation of the stack in our DFT code, 10 runs (261 atoms): 239 to 465 s each on 16 vCPUs (AMD EPYC, Intel Xeon)."]}